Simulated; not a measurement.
{"formula": "MnPdZn2", "space_group": "I4/mmm", "property": "orbital make-up of the electronic states", "method": {"name": "r²SCAN, with Löwdin's projections of the states", "program": "our DFT code", "known_error": "In our tests on 61 crystals, our DFT code and VASP agreed within 0.05 eV on a centre and 1 point on a share nine times in ten, but another choice of orbitals often changes a share by 10 to 60% of itself, and typically moves a centre by 0.1 eV, or by 0.3 for an early metal's d and 0.7 for a metal's p."}, "notes": ["Our DFT code projects the states on free atoms' orbitals, made orthogonal by Löwdin's method, and our own script averages over energy, so counts and shares are approximate.", "A shell's centre is the mean energy of the middle 80% of its filled states, over all its element's atoms, and its marks are the means around their 10% and 90% points. Its count includes its share of the bonds, so a formally empty shell has one too.", "In our tests against measurement (in arXiv:1505.05245 and arXiv:2007.11150), r²SCAN put the d states of Zn and Cd 1.6 to 3.2 eV too high.", "Energies are from the Fermi level, and states are counted down to −12 eV, or −17 for Zn 3d. A shell may have gaps between its marks, so its centre is a mean and needn't be a level. Weight in a distant band can pull a mark far out, and the centre too.", "Densities of states are of both spins, and are converged to about 5%, except beside narrow peaks and in dips. Those at the Fermi level are averaged over about 0.1 eV, so beside a steep edge they take in its tail.", "The remaining notes are on the crystal's structure and ground state.", "r²SCAN can give a metal moments that are too large, or that the real one lacks, and can choose the wrong order."], "caution": "Some of these results are doubtful; see the notes after them.", "structure": {"cell": {"a": 3.867, "c": 7.594}, "sites": [["Mn", "2a", 0, 0, 0], ["Pd", "2b", 0, 0, 0.5], ["Zn", "4d", 0, 0.5, 0.25]], "relaxed_in": "r²SCAN", "starting_structure": "a calculated one from the Open Quantum Materials Database"}, "values": {"filled_shells": {"Mn 3d": {"electrons_per_atom": 5.6, "centre_eV": -3.3, "lower_mark_eV": -5.0, "upper_mark_eV": -1.5}, "Pd 4d": {"electrons_per_atom": 9.5, "centre_eV": -3.58, "lower_mark_eV": -5.4, "upper_mark_eV": -2.2}, "Zn 3d": {"electrons_per_atom": 10.0, "centre_eV": -7.64, "lower_mark_eV": -8.0, "upper_mark_eV": -7.1}}, "states_at_the_fermi_level_per_eV_per_atom": 0.32, "mean_states_per_eV_per_atom_in_ranges_from_the_fermi_level": {"−1.5 to 0 eV": 0.37, "−0.3 to 0 eV": 0.31, "0 to 0.3 eV": 0.29, "0 to 1.5 eV": 0.48}, "shares_at_the_fermi_level_percent": {"Mn 3d": 29, "Pd 4d": 11, "Zn 3d": 1, "the rest": 59}, "states_at_the_fermi_level_per_eV_per_atom_of_its_element": {"Mn 3d": 0.38, "Pd 4d": 0.14, "Zn 3d": 0.007}}, "ground_state": {"method": "r²SCAN", "program": "our DFT code", "energy_above_hull_meV_per_atom": 0, "magnetic_order": "antiferromagnetic"}, "notes_on_the_results": {"notes": ["Within 1.5 eV of the Fermi level the density of states, per eV and atom and averaged over about 0.1 eV, is highest (0.88) at +1.35 eV. Within 1.5 eV of the Fermi level it is lowest (0.20) at +0.45 eV.", "The rest of the states lies in shells that aren't named, such as most elements' outer s, or in no orbital, as between the atoms. At the Fermi level it is so large that the named shells are a poor description. Most metals' empty p shells aren't projected on, so their neighbours' counts and shares take in part of that weight.", "The remaining notes are on the crystal's structure and ground state.", "In its magnetic order, a distortion strains the crystal by up to 1.9% and shifts atoms by up to 0.03 Å, which is averaged out in the structure that is given."]}, "run_times": {"this_property": ["Our DFT code, r²SCAN single point with density of states (16 atoms, 225 k-points, 1,377-point k-mesh for the density of states, spin-polarised): 78 s on 16 vCPUs (AMD EPYC)."]}}